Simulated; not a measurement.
{"formula": "Tm(OH)2Br", "space_group": "P2_1/m", "property": "refractive index and optical absorption", "method": {"name": "r²SCAN+rVV10 by independent particles, moved to HSE06's gap, without excitons, local fields, phonons or spin–orbit coupling", "program": "our DFT code", "known_error": "We have no test with 4f electrons held in the core, and in our tests on 54 other crystals with direct gaps over 1.2 eV, it missed the refractive index measured below the gap by 3% on average."}, "notes": ["Local fields would lower the index and the absorption most for light polarised perpendicular to its layers. In our tests on four layered semiconductors, that index less the one within the layers was 0.2 to 0.6 too high, so a large birefringence may be half the real one, and a small one many times too small or of the wrong sign. The 4f electrons of Tm are held in the core, so every transition from or to them is missing, and the real crystal can absorb light below these onsets.", "The remaining notes are on the crystal's structure and ground state.", "Tm is calculated as trivalent, with its 4f electrons held in the core, so their moment and levels are left out. Its PAW file is pslibrary's, regenerated with an added f projector that was set by agreement with VASP.", "Tm's empty 4f level may really lie below the conduction band, and narrow the gap.", "The gap in r²SCAN+rVV10 is usually too narrow, unless a real 4f level lies inside it."], "values": {"refractive_index_at_long_wavelengths": 1.89, "electronic_permittivity": 3.56, "refractive_index_at_589_nm": 1.92, "refractive_index_at_589_nm_by_polarisation": {"nearly perpendicular to the bc plane": 1.86, "along b": 1.93, "at 6° from c": 1.96}, "birefringence_at_long_wavelengths": 0.097, "birefringence_at_589_nm": 0.102, "abbe_number": 44, "onset_of_direct_absorption_at_1_per_μm_eV": 5.82, "onset_above_band_gap_eV": 0.54, "onset_of_direct_absorption_at_10_per_μm_eV": 6.19, "direct_absorption_at_589_nm_per_μm": 0, "efficiency_of_an_ideal_solar_cell_0.5_μm_thick_by_direct_absorption_percent": 0.0}, "structure": {"cell": {"a": 6.149, "b": 3.582, "c": 6.835, "beta": 105.68}, "sites": [["Tm", "2e", 0.2187, 0.25, 0.3997], ["O", "2e", 0.0444, 0.25, 0.6531], ["O", "2e", 0.6063, 0.25, 0.4163], ["H", "2e", 0.1343, 0.25, 0.7936], ["H", "2e", 0.6226, 0.25, 0.2792], ["Br", "2e", 0.7235, 0.25, 0.9245]], "relaxed_in": "r²SCAN+rVV10", "starting_structure": "a calculated one, made by putting other elements into a structure from the Materials Project or the Crystallography Open Database and relaxing it with the learned potential PET-OMat"}, "ground_state": {"method": "r²SCAN+rVV10", "program": "our DFT code", "energy_above_hull_meV_per_atom": 0, "magnetic_order_without_4f_moments": "none"}, "notes_on_the_results": {"notes": ["Every transition is moved up by 0.83 eV, which makes the least direct gap 5.28 eV, as in HSE06. That is also its band gap.", "The transition across r²SCAN+rVV10's least direct gap, at Γ, is forbidden or nearly so: its Kane energy 2|p|²/m is under 0.01 eV. The first transition at that point whose mean Kane energy is 1 eV or more lies 0.56 eV higher.", "Direct absorption that is under 1 per μm, but can still matter in a thick piece, begins at the least direct gap of 5.28 eV.", "Some polarisation reaches 1 per μm at 5.67 eV, and at 6.34 eV all of them do, a spread of 0.67 eV. The first polarisation lies along b and the last perpendicular to the ab plane, 90° apart.", "Up to 12 eV, the mean ε₂, smoothed by 0.1 eV, has peaks of 0.99 at 6.4 eV, 5.6 at 8.9 eV and 5.0 at 10.2 eV.", "The onsets share the error of HSE06's gap. In our tests on crystals other than halides to which it gave 4 to 6 eV, HSE06 missed 14 measured band gaps by 0.4 eV on average, nearly always too narrow, and 28 edges of absorption by as much, either way."]}, "run_times": {"this_property": ["Our DFT code, HSE06 single point with band energies (12 atoms, 48 k-points, bands at 2 k-points): 36 s on 16 vCPUs (Intel Xeon).", "Our DFT code, r²SCAN+rVV10 single point with independent-particle optics (12 atoms, 120 k-points, 60-point k-mesh for the optics, 76 bands, k·p interpolation between the k-points): 84 s on 4 vCPUs (Intel Xeon).", "Our DFT code, r²SCAN+rVV10 single point with independent-particle optics (12 atoms, 120 k-points, 1 k-point for the optics, 31 empty bands): 34 s on 4 vCPUs (Intel Xeon).", "Together these used 17 vCPU-minutes."]}}